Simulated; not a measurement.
{"formula": "LaPd2Ga5", "space_group": "Immm", "property": "orbital make-up of the electronic states", "method": {"name": "r²SCAN, with Löwdin's projections of the states", "program": "our DFT code", "known_error": "In our tests on 61 crystals, our DFT code and VASP agreed within 0.05 eV on a centre and 1 point on a share nine times in ten, but another choice of orbitals often changes a share by 10 to 60% of itself, and typically moves a centre by 0.1 eV, or by 0.3 for an early metal's d and 0.7 for a metal's p."}, "notes": ["Our DFT code projects the states on free atoms' orbitals, made orthogonal by Löwdin's method, and our own script averages over energy, so counts and shares are approximate.", "A shell's centre is the mean energy of the middle 80% of its filled states, over all its element's atoms, and its marks are the means around their 10% and 90% points. Its count includes its share of the bonds, so a formally empty shell has one too.", "Energies are from the Fermi level, and states are counted down to −12 eV, or −17 for La 5d, Ga 4s and Ga 4p. A shell may have gaps between its marks, so its centre is a mean and needn't be a level. Weight in a distant band can pull a mark far out, and the centre too.", "Densities of states are of both spins, and are converged to about 5%, except beside narrow peaks and in dips. Those at the Fermi level are averaged over about 0.1 eV, so beside a steep edge they take in its tail.", "The rest of the states lies in shells that aren't named, such as most elements' outer s, or in no orbital, as between the atoms. Most metals' empty p shells aren't projected on, so their neighbours' counts and shares take in part of that weight.", "The d shell of La is wide enough to take in part of the neighbours' states, so its weight in the filled states and at the Fermi level can be too high.", "The f shell of La is empty in the free atom, so its count is mixed in from other states, and its weight in the filled states and at the Fermi level depends much on the projection."], "values": {"filled_shells": {"La 5d": {"electrons_per_atom": 2.0, "centre_eV": -2.64, "lower_mark_eV": -6.9, "upper_mark_eV": -0.5}, "La 4f": {"electrons_per_atom": 0.2, "centre_eV": -1.57, "lower_mark_eV": -4.9, "upper_mark_eV": -0.2}, "Pd 4d": {"electrons_per_atom": 9.2, "centre_eV": -4.03, "lower_mark_eV": -5.6, "upper_mark_eV": -2.4}, "Ga 4s": {"electrons_per_atom": 1.1, "centre_eV": -6.68, "lower_mark_eV": -10.0, "upper_mark_eV": -2.1}, "Ga 4p": {"electrons_per_atom": 2.0, "centre_eV": -3.68, "lower_mark_eV": -8.3, "upper_mark_eV": -0.8}}, "states_at_the_fermi_level_per_eV_per_atom": 0.29, "mean_states_per_eV_per_atom_in_ranges_from_the_fermi_level": {"−1.5 to 0 eV": 0.37, "−0.3 to 0 eV": 0.29, "0 to 0.3 eV": 0.31, "0 to 1.5 eV": 0.36}, "shares_at_the_fermi_level_percent": {"Ga 4p": 47, "La 5d": 18, "Pd 4d": 14, "Ga 4s": 10, "La 4f": 5, "the rest": 5}, "states_at_the_fermi_level_per_eV_per_atom_of_its_element": {"La 5d": 0.42, "La 4f": 0.12, "Pd 4d": 0.16, "Ga 4s": 0.047, "Ga 4p": 0.22}}, "structure": {"cell": {"a": 4.156, "b": 7.099, "c": 10.016}, "sites": [["La", "2a", 0, 0, 0], ["Pd", "4j", 0.5, 0, 0.2602], ["Ga", "2d", 0.5, 0, 0.5], ["Ga", "8l", 0, 0.1906, 0.3571]], "relaxed_in": "r²SCAN", "starting_structure": "a calculated one from the Alexandria database"}, "ground_state": {"method": "r²SCAN", "program": "our DFT code", "energy_above_hull_meV_per_atom": 54, "magnetic_order": "none"}, "notes_on_the_results": {"notes": ["Within 1.5 eV of the Fermi level the density of states, per eV and atom and averaged over about 0.1 eV, is highest (0.62) at the upper end of that range. Within 1.5 eV of the Fermi level it is lowest (0.29) at −0.10 eV."]}, "run_times": {"this_property": ["Our DFT code, r²SCAN single point with density of states (8 atoms, 10×10×10 k-mesh, 18×18×18 k-mesh for the density of states): 45 s on 16 vCPUs (AMD EPYC)."]}}